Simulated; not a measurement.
{"formula": "In3Te4", "space_group": "R-3m", "property": "relaxed structure and formation energy", "method": {"name": "r²SCAN+rVV10", "program": "dft", "known_error": "On layered crystals in our tests, it missed measured formation enthalpies by 0.08 eV per atom and volumes by 1.9% on average. Its competing phases and elements may have used any of our builds. Put on one zero, their energies agreed within 0.13 meV per atom in nine of ten, but about one magnetic run in fifty ended in another state."}, "notes": ["A learned potential took the relaxation's first steps, and DFT finished it. No distortion of lower symmetry was looked for, except any that an order of spins or orbitals brings, so the crystal may be unstable against one.", "The values with spin–orbit coupling rest on a further run, with no atom moved. All the others leave it out.", "The hull is built from a list of measured and predicted phases of these elements, in the same method. Most of those were relaxed by a learned potential and then loosely by DFT, which in a few left the potential's cell as it was.", "The states at the Fermi level are averaged over about 0.1 eV.", "A label such as In1 counts that element's sites, in the structure's order.", "The formation energy is relative to fcc In and trigonal Te.", "Our list of phases has no other structure of this formula, so none was compared."], "values": {"formation_energy_eV_per_atom": -0.404, "energy_above_hull_meV_per_atom": 23, "cohesive_energy_eV_per_atom": 2.97, "band_gap_eV": 0.0, "states_at_fermi_level_per_eV_per_atom": 0.18, "unenhanced_sommerfeld_coefficient_mJ_per_K2_per_mol_of_atoms": 0.42, "density_g_per_cm3": 6.55, "volume_Å3_per_atom": 30.98, "magnetic_order": "none", "formation_energy_with_spin_orbit_eV_per_atom": -0.4, "band_gap_with_spin_orbit_eV": 0.0, "states_at_fermi_level_with_spin_orbit_per_eV_per_atom": 0.18, "dimensions_of_bonding": 2, "is_polar": false, "nearest_neighbours_Å": {"In–Te": 2.87}, "neighbours": {"In1": "6 Te at 3.03 Å [InTe₆ octahedron]", "In2": "6 Te (3 at 2.87 and 3 at 3.20 Å)", "Te1": "3 In at 2.87 Å", "Te2": "6 In (3 at 3.03 and 3 at 3.20 Å)"}, "lowest_mixture_of_other_formulas": [{"formula": "In7Te10", "space_group": "R32", "share_of_atoms": 0.809, "formation_energy_eV_per_atom": -0.424, "structure_is_from": "the Materials Project"}, {"formula": "InTe", "space_group": "R3m", "share_of_atoms": 0.191, "formation_energy_eV_per_atom": -0.439, "structure_is_by_analogy": true}], "energy_above_that_mixture_meV_per_atom": 23}, "structure": {"cell": {"a": 4.279, "c": 41.023}, "sites": [["In", "3a", 0, 0, 0], ["In", "6c", 0, 0, 0.4257], ["Te", "6c", 0, 0, 0.1279], ["Te", "6c", 0, 0, 0.2907]], "relaxed_in": "r²SCAN+rVV10", "before_relaxation": {"source": "a calculated one from the Materials Project", "space_group": "R-3m", "cell": {"a": 4.341, "c": 41.539}, "sites": [["In", "3a", 0, 0, 0], ["In", "6c", 0, 0, 0.4266], ["Te", "6c", 0, 0, 0.1288], ["Te", "6c", 0, 0, 0.2906]]}}, "notes_on_the_results": {"notes": ["Through its 6 Te, In1 shares edges with 12 In, and corners with 6 In (In–Te–In 176°). Through its 6 Te, In2 shares edges with 9 In, and corners with 3 In (In–Te–In 176°).", "The strongest bonds, judged by their lengths, form layers, and the shortest contact between those is Te–Te at 4.03 Å.", "The relaxed crystal is itself among the listed phases, one from the Materials Project, and the Materials Project or the COD lists a sample in its space group.", "No moments survive from a start with parallel spins."]}, "run_times": {"relaxation_and_ground_state": ["r²SCAN+rVV10 single point, 3 runs (7 atoms): from 6 s (169 k-points, spin-polarised, light settings) to 9 s (49 k-points, spin-polarised) on 4 vCPUs (Intel Xeon), summing to 22 s.", "r²SCAN+rVV10 relaxation, 2 runs (7 atoms): 24 s (432 k-points, 6 steps) and 29 s (196 k-points, 7 steps) on 4 vCPUs (Intel Xeon).", "r²SCAN+rVV10 single point with band energies (7 atoms, 256 k-points, bands at 111 k-points): 19 s on 4 vCPUs (Intel Xeon 6975P-C).", "r²SCAN+rVV10 single point with density of states (7 atoms, 100 k-points, 800-point k-mesh for the density of states): 12 s on 4 vCPUs (Intel Xeon 6975P-C).", "r²SCAN+rVV10+SOC single point with density of states (7 atoms, 100 k-points, 800-point k-mesh for the density of states): 3 s on one H100 GPU.", "Together these used 7.1 vCPU-minutes and 3 s of an H100."]}}